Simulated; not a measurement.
{"formula": "Cu5CrCl12", "space_group": "C2/m", "property": "Bader charges", "method": {"name": "r²SCAN+U+rVV10 (U = 3 eV on Cu and 1 eV on Cr), with Bader's analysis of the density", "program": "our DFT code", "known_error": "In our tests on over 100 crystals, our DFT code's and VASP's mean charges of an element differed by 0.01 e in the median, and by about 0.3 e at most, in perchlorates, where our DFT code's match a calculation with all the electrons."}, "notes": ["Sites are numbered by element in the order of the structure's list, and are given only where an element's atoms differ by 0.05 e or more.", "A Bader charge is not an oxidation state: in a salt it's usually smaller, and in an alloy it also counts how the atoms share the space.", "Our own script averages the atoms' charges, and gives any maximum of the density on a bond between two like atoms of a non-metal or metalloid to those atoms.", "The remaining notes are on the crystal's structure and ground state.", "In our tests on five chlorides and bromides, the gap in r²SCAN with a U was up to 1.5 eV too narrow.", "r²SCAN+U+rVV10 can choose the wrong magnetic order, or give one to a crystal that really has none."], "caution": "The crystal's structure or ground state is in some doubt; see the notes after the results.", "values": {"mean_charges_e": {"Cu": 0.95, "Cr": 1.66, "Cl": -0.53}, "charges_of_unlike_sites_e": {"Cu1": 1.01, "Cu2": 1.01, "Cu3": 0.85, "Cl1": -0.55, "Cl2": -0.51, "Cl3": -0.56, "Cl4": -0.51}, "mean_basin_volumes_Å3": {"Cu": 11.0, "Cr": 9.0, "Cl": 25.8}}, "structure": {"cell": {"a": 6.47, "b": 10.039, "c": 11.81, "beta": 102.99}, "sites": [["Cu", "2a", 0, 0, 0], ["Cu", "4g", 0, 0.3329, 0], ["Cu", "4h", 0, 0.1689, 0.5], ["Cr", "2d", 0, 0.5, 0.5], ["Cl", "4i", 0.1358, 0, 0.3938], ["Cl", "4i", 0.3299, 0, 0.8816], ["Cl", "8j", 0.0831, 0.3361, 0.3779], ["Cl", "8j", 0.1685, 0.1668, 0.1189]], "relaxed_in": "r²SCAN+U+rVV10 (U = 3 eV on Cu and 1 eV on Cr)", "starting_structure": "a calculated one from the Alexandria database"}, "ground_state": {"method": "r²SCAN+U+rVV10", "program": "our DFT code", "energy_above_hull_meV_per_atom": 15, "magnetic_order": "antiferromagnetic"}, "notes_on_the_results": {"notes": ["The remaining notes are on the crystal's structure and ground state.", "In its magnetic order, a distortion shifts atoms by up to 0.01 Å, which is averaged out in the structure that is given."]}, "run_times": {"this_property": ["Our DFT code, r²SCAN+U+rVV10 single point with Bader charges (36 atoms, 64 k-points, spin-polarised): 3.5 min on 16 vCPUs (Intel Xeon)."]}}